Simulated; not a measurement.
{"material": "amorphous Si₈₉Sr₁₁ oxide", "family": "silicate glasses and oxynitrides", "design": {"base": "Si", "second": "Sr", "second_percent": 11, "third": null, "third_percent": 0, "fourth": null, "fourth_percent": 0, "nitrogen": 0}, "nominal_atomic_percent": {"O": 65.4, "Si": 30.8, "Sr": 3.81}, "method": "One cell of this glass, which learned potentials quenched from the melt and DFT then relaxed. One cell's values scatter about the glass's. Springs kept the hot anions from pairing. So fast a quench leaves more disorder than a real glass has, and the composition may really crystallise or unmix. VASP then calculated the cells in r²SCAN+rVV10 at one k-point, without spin. A cell counts as relaxed if no force is over 0.15 eV/Å. A learned potential proposes how the ions follow a strain or a field, and directions in which it slides are pinned. That can leave one cell's modulus a fifth too high. The moduli are Voigt's averages, an upper bound. Neighbours are counted within 1.32 times the cation's usual distance to its three nearest anions, and their means are over the cations. The mean bond length averages each kind of bond's median. The formation energy is from the elements' crystals and molecules, whose runs had their own cutoff and k-meshes, with no correction. The electrons' responses are plain r²SCAN's. The spectrum is of independent electrons on a finer mesh, with the empty bands raised by HSE06's shift. Tauc's line is fitted where α is 30,000 to 200,000 per cm, and no gap is given where it ends well below the cells' lowest transitions. The index is at 633 nm, from ε∞ in a finite field, with that spectrum's dispersion.", "check_against_measurements": {"summary": "Against measurements on dense films and bulk glasses of oxides and oxynitrides, this method's mean error, and its root-mean-square error in a change, were: density 1% low and 5% (45 cases); Young's modulus 18% low and 21% (29 cases); index 1% high and 3% (34 cases); dielectric constant κ 3% low and 37% (76 cases); Tauc gap 13% low and 23% (31 cases, and 1 with no value). Over amorphous materials of all sorts, they were 1% high and 2% for 50 bond lengths, and 1% high and 13% for 53 coordination numbers. No formation energy or thermal conductivity was compared.", "properties": {"density": {"bar": "met", "least_change_taken_as_resolved": "12%"}, "Young's modulus": {"bar": "missed, with an error in a change of 21% (23% among films), against a bar of 11% and 64% for predicting no change", "least_change_taken_as_resolved": "26%"}, "refractive index": {"bar": "missed, with an error in a change of 4.1% among films, against a bar of 3.5% and 19% for predicting no change", "least_change_taken_as_resolved": "7%"}, "dielectric constant κ": {"bar": "missed, with an error in a change of 37% (45% among films), against a bar of 15% and 90% for predicting no change", "least_change_taken_as_resolved": "57%"}, "Tauc gap": {"bar": "missed, with an error in a change of 23%, against a bar of 9% and 39% for predicting no change", "least_change_taken_as_resolved": "26%"}, "mean bond length": {"bar": "missed, with an error in a change of 2.7% among films, against a bar of 2% and 22% for predicting no change", "least_change_taken_as_resolved": "4%"}, "mean coordination number": {"bar": "missed, with an error in a change of 13% (15% among films), against a bar of 10% and 69% for predicting no change", "least_change_taken_as_resolved": "17%"}}}, "atoms_in_the_cell": {"O": 65, "Si": 31, "Sr": 3}, "density_g_per_cm3": 2.479, "youngs_modulus_gpa": 64.24, "mean_coordination": 4.088, "mean_bond_length_angstrom": 1.718, "formation_energy_ev_per_atom": -3.001, "static_dielectric_constant": 4.693, "refractive_index": 1.499, "tauc_gap_ev": 7.162, "bulk_modulus_gpa": 34.804, "shear_modulus_gpa": 26.938, "electronic_dielectric_constant": 2.222, "hse06_gap_between_levels_at_gamma_ev": 5.82, "failures": [], "structure_from_the_learned_potential": {"cubic_cell_side_angstrom": 11.372, "positions_angstrom": {"O": [[4.739, 0.216, 6.775], [1.264, 4.604, 0.56], [6.389, 10.698, 1.798], [4.565, 2.772, 9.353], [9.568, 5.088, 3.892], [2.793, 5.922, 8.396], [0.312, 7.037, 1.389], [4.367, 7.497, 9.776], [4.931, 6.003, 0.507], [10.801, 3.679, 2.125], [9.361, 5.077, 8.867], [7.107, 8.821, 3.592], [11.088, 7.004, 7.899], [2.421, 7.385, 3.566], [7.122, 6.484, 1.831], [4.291, 8.303, 5.096], [1.332, 10.569, 10.583], [7.722, 3.964, 5.477], [3.154, 1.123, 10.789], [2.058, 2.718, 5.524], [2.151, 6.813, 10.858], [8.72, 1.926, 7.004], [2.361, 10.477, 6.28], [6.671, 3.331, 7.806], [4.265, 4.254, 7.248], [0.887, 5.111, 3.887], [6.899, 7.202, 10.674], [6.377, 1.837, 5.612], [5.619, 5.195, 9.418], [0.265, 0.757, 6.144], [5.573, 1.72, 2.349], [6.717, 8.513, 6.203], [8.062, 1.32, 1.323], [3.4, 3.151, 3.058], [1.902, 8.303, 8.7], [0.108, 4.316, 7.589], [4.426, 9.16, 7.488], [7.598, 6.517, 4.767], [4.811, 6.594, 3.119], [10.31, 8.42, 3.052], [4.537, 9.163, 2.76], [9.129, 7.812, 0.773], [9.479, 5.722, 6.395], [0.111, 9.915, 4.834], [1.151, 1.357, 8.99], [10.122, 11.347, 10.532], [5.698, 4.325, 2.425], [0.107, 9.681, 7.403], [3.128, 11.01, 8.756], [4.286, 3.153, 0.559], [10.896, 8.842, 9.768], [5.804, 1.126, 11.202], [2.588, 5.903, 5.764], [10.998, 9.608, 0.891], [8.613, 5.357, 0.021], [11.029, 6.076, 10.509], [10.87, 2.932, 4.641], [5.886, 10.849, 4.449], [0.651, 1.868, 0.684], [10.446, 3.569, 10.841], [1.418, 1.329, 3.728], [4.939, 6.677, 6.935], [3.992, 1.15, 4.551], [9.217, 8.544, 5.323], [0.313, 7.333, 5.096]], "Si": [[10.436, 5.5, 7.667], [5.157, 8.202, 6.438], [5.641, 5.859, 1.966], [1.559, 6.423, 4.574], [0.655, 1.914, 5.079], [9.819, 5.01, 10.398], [3.628, 10.559, 7.329], [2.81, 7.195, 9.443], [5.361, 3.903, 8.475], [10.532, 8.178, 1.489], [0.885, 6.128, 0.178], [6.562, 0.895, 1.3], [7.683, 8.12, 4.943], [7.465, 2.699, 6.49], [3.977, 7.877, 3.584], [2.825, 2.116, 4.138], [10.676, 8.518, 4.61], [0.207, 3.35, 0.71], [8.565, 5.278, 5.161], [11.138, 10.159, 10.696], [0.287, 8.407, 8.419], [5.462, 6.473, 10.415], [2.112, 0.374, 9.801], [0.748, 10.542, 6.192], [4.493, 1.993, 10.813], [3.635, 5.751, 6.997], [4.741, 3.072, 2.109], [5.316, 0.688, 5.339], [5.97, 9.913, 3.129], [10.898, 4.238, 3.627], [7.951, 6.76, 0.476]], "Sr": [[10.105, 1.765, 8.887], [2.084, 3.26, 8.053], [10.217, 0.64, 1.607]]}}, "structure_relaxed_by_dft": {"cubic_cell_side_angstrom": 11.334, "positions_angstrom": {"O": [[4.747, 0.191, 6.773], [1.294, 4.524, 0.525], [6.398, 10.679, 1.768], [4.543, 2.756, 9.311], [9.496, 5.103, 3.827], [2.809, 5.906, 8.331], [0.342, 6.956, 1.373], [4.379, 7.478, 9.723], [4.936, 5.992, 0.508], [10.747, 3.681, 2.081], [9.336, 5.037, 8.8], [7.1, 8.828, 3.568], [10.997, 7.018, 7.864], [2.398, 7.369, 3.525], [7.13, 6.443, 1.827], [4.257, 8.312, 5.061], [1.333, 10.516, 10.575], [7.665, 3.969, 5.434], [3.126, 1.138, 10.783], [2.008, 2.765, 5.533], [2.181, 6.748, 10.801], [8.756, 1.957, 6.942], [2.336, 10.481, 6.287], [6.671, 3.301, 7.779], [4.262, 4.211, 7.198], [0.861, 5.108, 3.839], [6.915, 7.16, 10.625], [6.399, 1.798, 5.594], [5.604, 5.168, 9.376], [0.218, 0.782, 6.139], [5.51, 1.701, 2.338], [6.681, 8.534, 6.179], [8.027, 1.396, 1.333], [3.361, 3.17, 3.059], [1.887, 8.274, 8.667], [0.15, 4.36, 7.499], [4.367, 9.1, 7.471], [7.53, 6.521, 4.745], [4.808, 6.581, 3.121], [10.298, 8.304, 3.078], [4.522, 9.136, 2.704], [9.139, 7.754, 0.772], [9.439, 5.719, 6.331], [0.107, 9.884, 4.841], [1.126, 1.338, 8.969], [10.07, 11.279, 10.578], [5.682, 4.306, 2.436], [0.082, 9.693, 7.426], [3.131, 10.98, 8.763], [4.265, 3.169, 0.557], [10.86, 8.791, 9.788], [5.791, 1.144, 11.151], [2.606, 5.859, 5.698], [11.004, 9.549, 0.957], [8.615, 5.3, 0.006], [11.035, 6.004, 10.433], [10.786, 2.954, 4.613], [5.817, 10.826, 4.401], [0.642, 1.803, 0.718], [10.436, 3.506, 10.763], [1.386, 1.345, 3.749], [4.95, 6.639, 6.862], [3.963, 1.215, 4.604], [9.185, 8.523, 5.327], [0.34, 7.308, 5.138]], "Si": [[10.396, 5.505, 7.601], [5.126, 8.183, 6.402], [5.64, 5.84, 1.972], [1.555, 6.398, 4.544], [0.607, 1.953, 5.088], [9.809, 4.954, 10.327], [3.61, 10.524, 7.33], [2.821, 7.171, 9.387], [5.354, 3.876, 8.432], [10.533, 8.104, 1.512], [0.918, 6.055, 0.158], [6.539, 0.919, 1.29], [7.651, 8.122, 4.928], [7.469, 2.697, 6.449], [3.953, 7.867, 3.549], [2.785, 2.148, 4.155], [10.651, 8.472, 4.63], [0.212, 3.291, 0.695], [8.506, 5.282, 5.109], [11.107, 10.102, 10.725], [0.266, 8.392, 8.414], [5.465, 6.453, 10.373], [2.095, 0.37, 9.797], [0.721, 10.537, 6.199], [4.468, 2.001, 10.78], [3.645, 5.712, 6.93], [4.703, 3.073, 2.113], [5.295, 0.689, 5.334], [5.945, 9.891, 3.088], [10.827, 4.246, 3.581], [7.96, 6.706, 0.47]], "Sr": [[10.031, 1.669, 8.886], [2.062, 3.274, 8.083], [10.156, 0.621, 1.677]]}}, "run_times": ["melt and quench on the learned potential PET-MAD-S 1.6 (with VASP's single points, to correct its pressure), 5 runs (101 atoms): 6,173 to 6,420 s each on 4 vCPUs (AMD EPYC).", "r²SCAN+rVV10 relaxation in VASP, 6 runs (99 to 101 atoms): 616 to 1,092 s each on 16 vCPUs (AMD EPYC, Intel Xeon).", "r²SCAN response to a field in VASP, 4 runs (99 to 101 atoms): 1,072 to 1,719 s each on 16 vCPUs (AMD EPYC, Intel Xeon).", "r²SCAN response to a field in VASP (again, by damped steps, as the Born charges had missed their sum rule), 3 runs (101 atoms): 1,184 to 2,770 s each on 16 vCPUs (AMD EPYC, Intel Xeon).", "r²SCAN+rVV10 force constants in VASP, 4 runs (99 to 101 atoms): 477 to 876 s each on 16 vCPUs (AMD EPYC, Intel Xeon).", "r²SCAN+rVV10 elastic constants in VASP, 6 runs (99 to 101 atoms): 767 to 1,868 s each on 16 vCPUs (AMD EPYC, Intel Xeon).", "HSE06 levels in VASP, 4 runs (99 to 101 atoms): 137 to 236 s each on 16 vCPUs (AMD EPYC, Intel Xeon).", "r²SCAN optical spectrum in VASP, 4 runs (99 to 101 atoms): 393 to 1,407 s each on 16 vCPUs (AMD EPYC, Intel Xeon).", "melt and quench on the learned potential PET-MAD-S 1.6 (99 atoms): 7,819 s on 4 vCPUs (AMD EPYC)."]}